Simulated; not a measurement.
{"formula": "Na3MoO3F3", "space_group": "R3", "property": "dielectric response", "method": {"name": "r²SCAN perturbation theory, at 0 K", "program": "dft", "known_error": "In our tests against measurements, in r²SCAN, electronic permittivities under 5, in transition metals' compounds, were typically 10% off (4 crystals), and static ones under 20 were 4% off (85, mostly measured at room temperature)."}, "notes": ["The indices and the reflectance, at normal incidence, hold well below the gap and above the vibrations, and the polarisability is by Clausius and Mossotti's relation. A single permittivity is a mean over directions, and the single index and the reflectance follow from the mean electronic permittivity. The principal indices are listed lowest first, and the birefringence is their spread.", "Tensors have x along a and y in the plane of a and b, and a Born tensor is that of the atom at its site's listed position, with a row for each direction of the field. An element's sites are numbered in the structure's order.", "The listed frequencies are harmonic, at Γ and transverse, with each degenerate set given once. Stability away from Γ wasn't calculated.", "The static permittivity is for a cell that keeps its shape, so it leaves out any part from a piezoelectric strain.", "The remaining notes are on the crystal's structure and ground state.", "In a wide-gap oxide of Ti, V, Nb, Ta, Mo or W, the gap in r²SCAN is typically 0 to 15% below the measured edge of absorption, by our tests."], "values": {"static_permittivity": 6.01, "electronic_permittivity": 2.44, "ionic_permittivity": 3.56, "refractive_index": 1.56, "principal_refractive_indices": [1.502, 1.593, 1.593], "birefringence": 0.091, "reflectance_below_the_gap": 0.048, "electronic_polarisability_Å3_per_formula_unit": 10.2, "static_permittivity_tensor": [[6.03, 0, 0], [0, 6.03, 0], [0, 0, 5.97]], "electronic_permittivity_tensor": [[2.54, 0, 0], [0, 2.54, 0], [0, 0, 2.26]], "born_charges_e": [{"site": "Na1", "mean": 1.08, "tensor": [[1.17, -0.06, 0], [0.06, 1.17, 0], [0, 0, 0.91]]}, {"site": "Na2", "mean": 1.22, "tensor": [[1.23, -0.16, 0], [0.16, 1.23, 0], [0, 0, 1.2]]}, {"site": "Na3", "mean": 1.1, "tensor": [[1.06, 0.15, 0], [-0.15, 1.06, 0], [0, 0, 1.18]]}, {"site": "Mo", "mean": 4.23, "tensor": [[4.64, 0.05, 0], [-0.05, 4.64, 0], [0, 0, 3.42]]}, {"site": "O", "mean": -1.43, "tensor": [[-1.46, -0.89, 0.4], [-0.9, -1.89, 0.53], [0.31, 0.45, -0.96]]}, {"site": "F", "mean": -1.11, "tensor": [[-1.34, 0, -0.53], [0.01, -0.71, 0.07], [-0.51, 0.06, -1.28]]}], "infrared_active_frequencies_cm-1": [130, 135, 185, 190, 197, 210, 227, 234, 239, 247, 301, 332, 374, 383, 396, 442, 835, 919], "permittivity_that_each_adds": [0.57, 0.38, 0.02, 0.01, 0.03, 0.08, 0.76, 0.31, 0.18, 0.01, 0.49, 0.06, 0.1, 0.01, 0.0, 0.23, 0.3, 0.02], "other_optical_frequencies_cm-1": [], "highest_polar_longitudinal_frequency_cm-1": 937}, "structure": {"cell": {"a": 5.591, "c": 14.544}, "sites": [["Na", "3a", 0, 0, 0], ["Na", "3a", 0, 0, 0.2187], ["Na", "3a", 0, 0, 0.502], ["Mo", "3a", 0, 0, 0.7279], ["O", "9b", 0.029, 0.4064, 0.4448], ["F", "9b", 0.0796, 0.6916, 0.291]], "relaxed_in": "r²SCAN", "starting_structure": "a measured one from the Crystallography Open Database"}, "ground_state": {"method": "r²SCAN", "program": "dft", "energy_above_hull_meV_per_atom": 0, "magnetic_order": "none"}, "notes_on_the_results": {"notes": ["Of the 3.56 that the ions add to the mean permittivity, 0.76 comes from the vibration at 227 cm⁻¹ (kinetic energy 53% Na, 33% F and 13% O), 0.57 from that at 130 cm⁻¹ (62% Na and 26% F) and 0.49 from that at 301 cm⁻¹ (72% F and 10% Mo). The polar vibrations' mean frequency, weighted by what each adds and taken over inverse squares, is 199 cm⁻¹.", "The lowest optical vibration's kinetic energy is 62% Na and 26% F, and the highest one's 94% O."]}, "run_times": {"this_property": ["r²SCAN DFPT Γ-point phonons, permittivity and Born charges with their ground state (10 atoms, 4×4×4 k-mesh, further k-points of its own for the field's response): 13 s on 16 vCPUs (AMD EPYC)."]}}